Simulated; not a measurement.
{"formula": "Rb2BaSnO4", "space_group": "I-4", "property": "Bader charges", "method": {"name": "r²SCAN, with Bader's analysis of the density", "program": "our DFT code", "known_error": "In our tests on over 100 crystals, our DFT code's and VASP's mean charges of an element differed by 0.01 e in the median, and by about 0.3 e at most, in perchlorates, where our DFT code's match a calculation with all the electrons."}, "notes": ["A Bader charge is not an oxidation state: in a salt it's usually smaller, and in an alloy it also counts how the atoms share the space.", "Our own script averages the atoms' charges, and gives any maximum of the density on a bond between two like atoms of a non-metal or metalloid to those atoms.", "The values leave out spin–orbit coupling.", "The remaining notes are on the crystal's structure and ground state.", "The gap in r²SCAN is typically 20 to 30% too narrow, by our tests."], "values": {"mean_charges_e": {"Rb": 0.84, "Ba": 1.54, "Sn": 2.28, "O": -1.38}, "mean_basin_volumes_Å3": {"Rb": 28.3, "Ba": 28.4, "Sn": 15.1, "O": 20.8}}, "structure": {"cell": {"a": 6.432, "c": 8.854}, "sites": [["Rb", "2a", 0, 0, 0], ["Rb", "2c", 0, 0.5, 0.25], ["Ba", "2b", 0, 0, 0.5], ["Sn", "2d", 0, 0.5, 0.75], ["O", "8g", 0.1706, 0.2978, 0.6378]], "relaxed_in": "r²SCAN", "starting_structure": "a calculated one from the Alexandria database"}, "ground_state": {"method": "r²SCAN", "program": "our DFT code", "energy_above_hull_meV_per_atom": 90, "magnetic_order": "none"}, "run_times": {"this_property": ["Our DFT code, r²SCAN single point with Bader charges (8 atoms, 192 k-points): 16 s on 4 vCPUs (Intel Xeon)."]}}